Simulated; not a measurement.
{"material": "ZrO2 with In on 6.25% of the cation sites and compensating vacancies on 1.56% of the O sites, as a (111) film at -2% biaxial strain", "series": ["ZrO2 with 2 X on cation sites and 1 anion vacancy, in a cell of 32 formula units, as a (111) film at -2% strain: the element X changes", "Fluorite oxides with 2 In on cation sites and 1 anion vacancy, in a cell of 32 formula units, as a (111) film at -2% strain: the host changes", "ZrO2 with 2 In on cation sites and 1 anion vacancy, in a cell of 32 formula units, as a (111) film: the strain changes"], "method": "Plane-wave PAW DFT in our DFT code, with static nuclei, in a neutral periodic cell of 32 formula units, Zr30In2O63. Structures were searched with the learned potential PET-MAD, which also proposed the steps, and relaxed on r²SCAN+rVV10's forces at the k-point (¼, ¼, ¼). Values in r²SCAN, PBEsol and LDA are each relaxed again in that functional, on its own lattice, and HSE06's are single points on the r²SCAN+rVV10 structures. Energies, gaps and charges are taken on four k-points that include Γ, after a search for lower electronic states, which also tries spin in the main method, and in the others if the gap is narrow. A gap is between the last filled and the first empty level there, a defect's included. The smooth cutoff is centred at 570 eV, or 510 eV in HSE06. The film is a bulk cell with no surfaces, whose plane is held at this strain from the same composition's stress-free polar phase (positive is tensile). It can stretch and shear out of that plane. The polar phase's long axis is a, its polar and spacer layers alternate along b, and its polar axis is c. Space groups are those of the pure oxides. The starting state was tested for a plateau by relaxing its atoms further, towards 0.001 eV/Å, and then its cell if they moved, and any fall of over 0.5 meV per formula unit was kept. The reversed states and any minimum on a route weren't tested so. The cations are in one fixed quasi-random arrangement. Coordinations are Hoppe's effective ones, with their weighted bond lengths. The dopants' and vacancies' sites aren't searched again in the reversed state, so it can differ in energy. Uniform reversal is a climbing elastic band on which the rows of anions along c are held in step, as is the ions' net shift along a and b. The atoms are otherwise free. A barrier is its top over the starting state. That top wasn't tested for a second unstable direction, so a lower way may lie beside it. The polarisation is half the charge that a reversal moves along c, by Berry phases. Those phases, and the images' and the reversed state's energies, are at (¼, ¼, ¼). The steepest slope is the field along c at which the band's own path would run downhill throughout. Nothing is relaxed in a field, so it only estimates the intrinsic coercive field. Real films switch by nuclei and moving walls, at lower fields. The free path holds no atoms, and its barrier depends on the cell's size. It was searched with PET-MAD, on which its way between the saddles rests. The other methods have only the saddle that is highest in the main one.", "known_errors": ["The checks against measurements give mean differences, for r²SCAN+rVV10 unless another method is named. Our marks were set beforehand. A value's is in brackets, and changes between compositions or stresses have to be within 50% of their size, with 80% going the right way.", "The polarisation by the tetragonal route, against spontaneous ones inferred from Y-doped HfO2 films: 12% off on 3 values (mark 20%). This met our marks.", "That polarisation, against √3 times the remanent one of (111) HfO2 films with Ce, Y or Zr: 2.1 times as large on 5 values (mark 20%); the changes are 46% off; 2 of 2 go the right way. This missed our marks. A remanent value counts only the part of a film that is polar and switches.", "The steepest slope of a uniform reversal's energy against its polarisation, on the route where it's least, against the coercive fields along c of (111) HfO2 films with Ce, Y or Zr: 7.7 times as large on 5 values (mark 50%). This missed our marks. Films switch by nuclei and moving walls.", "Barriers have no measured values. Other dopants weren't checked, nor the effects of vacancies or strain.", "VASP's r²SCAN+rVV10 differs by 4% on 22 barriers (of 74 meV per formula unit on average).", "In undoped crystals, on 24 barriers (of 106 meV per formula unit on average), the differences from the RPA are 5% for r²SCAN+rVV10, 7% for r²SCAN, 5% for PBEsol, 9% for LDA and 12% for HSE06.", "The free path is searched twice, the second time harder, and the lower sound one is kept. ", "Our DFT code warns that the Berry phases' mesh is coarse, but 2×2×4 k-points changed 15 polarisations by 0.3% at most.", "Another quasi-random arrangement of the dopants changed 48 uniform barriers by 11% on average, and 37 meV per formula unit at most."], "starting_state": {"r²SCAN+rVV10": {"a_b_c_A": [5.23, 5.035, 5.069], "angles_deg": [88.4, 88.5, 88.5], "volume_per_cation_site_A3": 33.34, "by_element": {"In": {"coordination": 6.3, "bond_A": 2.175, "bader_charge_e": 2.01}, "Zr": {"coordination": 6.7, "bond_A": 2.131, "bader_charge_e": 2.68}, "O": {"coordination": 3.4, "bond_A": 2.132, "bader_charge_e": -1.34}}, "mean_anion_shifts_from_fluorite_A": {"tetragonal_along_a": 0.338, "polar_along_c": 0.276, "antipolar_along_c": 0.269}, "mean_stress_in_the_plane_GPa": -7.6}, "gap_eV": {"r²SCAN+rVV10": 3.85, "HSE06": 4.97}}, "uniform_reversal": {"by the tetragonal structure": {"motion": "The threefold oxygens go back through their fluorite sites, and the same layers end polar.", "barrier_meV_per_formula_unit": {"r²SCAN+rVV10": 24.9, "r²SCAN": 23.2, "PBEsol": 24.3, "LDA": 21.8, "HSE06": 21.6}, "polarisation_uC_per_cm2": {"r²SCAN+rVV10": 52.3, "r²SCAN": 50.4, "PBEsol": 52.7, "LDA": 54.0}, "steepest_slope_as_a_field_there_and_back_MV_per_cm": {"r²SCAN+rVV10": [7.6, 7.0], "r²SCAN": [6.2, 6.1], "PBEsol": [6.9, 6.7], "LDA": [9.8, 9.1]}, "reversed_state's_energy_meV_per_formula_unit": {"r²SCAN+rVV10": 6.1, "r²SCAN": 6.6, "PBEsol": 6.5, "LDA": 6.4}, "r²SCAN+rVV10": {"tetragonal_minimum": "yes", "note": "A structure on the way lies below both polar states, so they're only metastable against it.", "polarisation_normal_to_the_film_uC_per_cm2": 31.2, "anions'_mean_travel_against_the_cations_A": 0.558, "effective_charge_of_an_anion_over_that_travel_e": -1.98, "images": {"charge_switched_uC_per_cm2": [0.0, 6.6, 13.4, 20.6, 29.0, 38.1, 47.3, 60.0, 71.1, 81.5, 89.5, 97.4, 104.6], "energy_meV_per_formula_unit": [0.0, 4.4, 12.4, 16.3, 10.9, -1.7, -9.2, 0.4, 17.5, 25.2, 20.9, 11.4, 6.1], "largest_force_left_eV_per_A": 0.04}}, "top": {"r²SCAN+rVV10": {"a_b_c_A": [5.224, 5.063, 5.093], "angles_deg": [87.9, 88.3, 88.3], "volume_per_cation_site_A3": 33.63, "by_element": {"In": {"coordination": 6.2, "bond_A": 2.195, "bader_charge_e": 2.0}, "Zr": {"coordination": 6.4, "bond_A": 2.125, "bader_charge_e": 2.69}, "O": {"coordination": 3.3, "bond_A": 2.129, "bader_charge_e": -1.34}}, "mean_anion_shifts_from_fluorite_A": {"tetragonal_along_a": 0.304, "polar_along_c": -0.154, "antipolar_along_c": -0.133}, "mean_stress_in_the_plane_GPa": -5.9}, "gap_eV": {"r²SCAN+rVV10": 3.74, "HSE06": 4.81}}}, "with the layers changing roles": {"motion": "The spacer layers turn polar as the polar ones turn into spacers. Halfway is the Pbcn structure, or the tetragonal one where the antipolar shift vanishes.", "barrier_meV_per_formula_unit": {"r²SCAN+rVV10": 27.7, "r²SCAN": 25.9, "PBEsol": 27.7, "LDA": 26.7, "HSE06": 25.2}, "polarisation_uC_per_cm2": {"r²SCAN+rVV10": 52.5, "r²SCAN": 50.4, "PBEsol": 52.8, "LDA": 54.3}, "steepest_slope_as_a_field_there_and_back_MV_per_cm": {"r²SCAN+rVV10": [7.4, 5.4], "r²SCAN": [5.9, 4.0], "PBEsol": [6.9, 4.9], "LDA": [9.9, 7.6]}, "reversed_state's_energy_meV_per_formula_unit": {"r²SCAN+rVV10": 13.9, "r²SCAN": 14.1, "PBEsol": 15.1, "LDA": 16.0}, "antipolar_shift_near_halfway_A": {"r²SCAN+rVV10": 0.0, "r²SCAN": 0.0, "PBEsol": 0.0, "LDA": 0.0}, "r²SCAN+rVV10": {"note": "A structure on the way lies below both polar states, so they're only metastable against it.", "polarisation_normal_to_the_film_uC_per_cm2": 31.3, "anions'_mean_travel_against_the_cations_A": 0.562, "effective_charge_of_an_anion_over_that_travel_e": -1.97, "images": {"charge_switched_uC_per_cm2": [0.0, 9.8, 20.3, 29.8, 38.1, 44.4, 49.8, 56.2, 63.6, 73.0, 83.3, 95.4, 104.9], "energy_meV_per_formula_unit": [0.0, 7.6, 16.3, 13.1, 4.4, -1.6, -3.6, -1.4, 7.6, 21.4, 27.9, 20.4, 13.9], "largest_force_left_eV_per_A": 0.06}}, "top": {"r²SCAN+rVV10": {"a_b_c_A": [5.228, 5.063, 5.088], "angles_deg": [87.9, 88.3, 88.2], "volume_per_cation_site_A3": 33.62, "by_element": {"In": {"coordination": 6.1, "bond_A": 2.181, "bader_charge_e": 2.02}, "Zr": {"coordination": 6.4, "bond_A": 2.125, "bader_charge_e": 2.69}, "O": {"coordination": 3.3, "bond_A": 2.129, "bader_charge_e": -1.34}}, "mean_anion_shifts_from_fluorite_A": {"tetragonal_along_a": 0.306, "polar_along_c": -0.165, "antipolar_along_c": 0.14}, "mean_stress_in_the_plane_GPa": -5.9}, "gap_eV": {"r²SCAN+rVV10": 4.02, "HSE06": 5.1}}}, "across the cation planes": {"motion": "The threefold oxygens go on through a plane of cations, by the Pbcm structure. That moves charge the opposite way to the other two routes.", "barrier_meV_per_formula_unit": {"r²SCAN+rVV10": 129.2, "r²SCAN": 139.4, "PBEsol": 131.8, "LDA": 126.7, "HSE06": 158.0}, "polarisation_uC_per_cm2": {"r²SCAN+rVV10": 66.2, "r²SCAN": 67.4, "PBEsol": 66.2, "LDA": 67.0}, "steepest_slope_as_a_field_there_and_back_MV_per_cm": {"r²SCAN+rVV10": [16.3, 13.5], "r²SCAN": [17.5, 14.1], "PBEsol": [17.2, 14.2], "LDA": [17.6, 13.9]}, "reversed_state's_energy_meV_per_formula_unit": {"r²SCAN+rVV10": 8.0, "r²SCAN": 8.1, "PBEsol": 8.0, "LDA": 8.4}, "r²SCAN+rVV10": {"polarisation_normal_to_the_film_uC_per_cm2": 39.5, "anions'_mean_travel_against_the_cations_A": 0.694, "effective_charge_of_an_anion_over_that_travel_e": -2.02, "images": {"charge_switched_uC_per_cm2": [0.0, 7.6, 18.2, 31.6, 47.4, 64.7, 82.7, 99.1, 113.6, 124.6, 132.4], "energy_meV_per_formula_unit": [0.0, 6.5, 33.3, 77.6, 114.7, 129.5, 113.8, 74.9, 35.7, 13.7, 8.0], "largest_force_left_eV_per_A": 0.07}}, "top": {"r²SCAN+rVV10": {"a_b_c_A": [5.244, 5.003, 5.021], "angles_deg": [89.3, 88.8, 88.7], "volume_per_cation_site_A3": 32.92, "by_element": {"In": {"coordination": 5.8, "bond_A": 2.149, "bader_charge_e": 2.01}, "Zr": {"coordination": 6.1, "bond_A": 2.117, "bader_charge_e": 2.67}, "O": {"coordination": 3.1, "bond_A": 2.108, "bader_charge_e": -1.33}}, "mean_anion_shifts_from_fluorite_A": {"tetragonal_along_a": 0.356, "polar_along_c": 0.609, "antipolar_along_c": 0.61}, "mean_stress_in_the_plane_GPa": -5.1}, "gap_eV": {"r²SCAN+rVV10": 3.79, "HSE06": 4.87}}}}, "easiest_uniform_route": {"r²SCAN+rVV10": "by the tetragonal structure", "r²SCAN": "by the tetragonal structure", "PBEsol": "by the tetragonal structure", "LDA": "by the tetragonal structure", "HSE06": "by the tetragonal structure"}, "lowest_free_path_found": {"search": "PET-MAD relaxed 14 paths, towards 3 reversed states. The one that was kept, by its r²SCAN+rVV10 top, began as the route by the tetragonal structure, taken as a moving front. It has 2 high summits in PET-MAD, of which r²SCAN+rVV10 refined 1.", "barrier_meV_per_formula_unit": {"r²SCAN+rVV10": 16.9, "r²SCAN": 16.3, "PBEsol": 16.5, "LDA": 13.5, "HSE06": 15.6}, "PET-MAD": {"deepest_well_on_the_way_under_both_polar_states_meV_per_formula_unit": 4}, "r²SCAN+rVV10": {"barrier_eV_per_cell": 0.54, "barrier_over_the_lowest_uniform_one": 0.68, "rows_of_oxygen_at_the_top": {"under a fifth of the way": 0, "on their way": 3, "over four fifths of the way": 5}}, "top": {"r²SCAN+rVV10": {"a_b_c_A": [5.21, 5.074, 5.097], "angles_deg": [87.7, 88.4, 88.3], "volume_per_cation_site_A3": 33.64, "by_element": {"In": {"coordination": 6.5, "bond_A": 2.207, "bader_charge_e": 2.01}, "Zr": {"coordination": 6.5, "bond_A": 2.131, "bader_charge_e": 2.69}, "O": {"coordination": 3.3, "bond_A": 2.135, "bader_charge_e": -1.34}}, "mean_anion_shifts_from_fluorite_A": {"tetragonal_along_a": 0.301, "polar_along_c": -0.162, "antipolar_along_c": -0.135}, "mean_stress_in_the_plane_GPa": -4.9}, "gap_eV": {"r²SCAN+rVV10": 3.92, "HSE06": 4.99}}}, "changes": {"from": "ZrO2 with In on 6.25% of the cation sites and compensating vacancies on 1.56% of the O sites, as a (111) film at 0% biaxial strain", "the barrier to uniform reversal by the tetragonal structure, in meV per formula unit": {"r²SCAN+rVV10": -4.8, "r²SCAN": -6.6, "PBEsol": -5.1, "LDA": -4.0, "HSE06": -8.2, "methods_agree_on_the_sign": "yes"}, "the barrier to uniform reversal with the layers changing roles, in meV per formula unit": {"r²SCAN+rVV10": -7.4, "r²SCAN": -8.6, "PBEsol": -7.6, "LDA": -6.6, "HSE06": -9.9, "methods_agree_on_the_sign": "yes"}, "the barrier to uniform reversal across the cation planes, in meV per formula unit": {"r²SCAN+rVV10": -19.8, "r²SCAN": -18.7, "PBEsol": -18.5, "LDA": -25.4, "HSE06": -18.6, "methods_agree_on_the_sign": "yes"}, "the barrier on the lowest free path found, in meV per formula unit": {"r²SCAN+rVV10": -11.6, "r²SCAN": -12.6, "PBEsol": -11.5, "LDA": -10.3, "HSE06": -13.2, "methods_agree_on_the_sign": "yes"}, "the polarisation that reverses by the tetragonal structure, in μC/cm²": {"r²SCAN+rVV10": 2.7, "r²SCAN": 2.7, "PBEsol": 2.5, "LDA": 2.0, "methods_agree_on_the_sign": "yes"}, "the polarisation that reverses across the cation planes, in μC/cm²": {"r²SCAN+rVV10": -1.0, "r²SCAN": -1.1, "PBEsol": -0.8, "LDA": -0.2, "methods_agree_on_the_sign": "too close to tell"}}, "r²SCAN+rVV10_structure_at_the_top_by_the_tetragonal_structure": {"cell_A": [[10.445, 0.189, 0.188], [0.117, 10.124, 0.188], [0.117, 0.189, 10.184]], "fractional_positions": {"In": "0.9881 0.0076 0.0189; 0.2575 0.5129 0.2745", "Zr": "0.9909 0.0049 0.5289; 0.0055 0.2407 0.2779; 0.0078 0.2402 0.7753; 0.9868 0.4934 0.0178; 0.9869 0.4998 0.5259; 0.9975 0.7383 0.2863; 0.0091 0.7405 0.7815; 0.2628 0.0094 0.2853; 0.2589 0.0088 0.7820; 0.2402 0.2473 0.0312; 0.2405 0.2557 0.5238; 0.2596 0.5035 0.7818; 0.2613 0.7484 0.0180; 0.2392 0.7462 0.5265; 0.4880 0.0037 0.0306; 0.4866 0.0031 0.5292; 0.5094 0.2415 0.2841; 0.5078 0.2420 0.7763; 0.4930 0.4990 0.0225; 0.4852 0.5043 0.5238; 0.5121 0.7407 0.2772; 0.5092 0.7409 0.7753; 0.7638 0.0050 0.2828; 0.7578 0.0056 0.7817; 0.7378 0.2427 0.0308; 0.7409 0.2482 0.5289; 0.7610 0.5033 0.2776; 0.7581 0.5068 0.7800; 0.7501 0.7518 0.0288; 0.7446 0.7512 0.5320", "O": "0.1405 0.1051 0.1501; 0.1100 0.1163 0.4013; 0.1442 0.1150 0.6486; 0.1121 0.1189 0.8988; 0.0811 0.3551 0.1250; 0.1583 0.3595 0.3728; 0.0824 0.3574 0.6254; 0.1614 0.3584 0.8757; 0.1482 0.6700 0.1612; 0.1030 0.6204 0.4132; 0.1452 0.6167 0.6578; 0.1135 0.6156 0.9100; 0.1610 0.8587 0.3633; 0.0824 0.8560 0.6263; 0.1556 0.8647 0.8894; 0.3926 0.1414 0.1528; 0.3595 0.1355 0.4050; 0.3936 0.1346 0.6545; 0.3572 0.1337 0.9025; 0.3236 0.4069 0.1099; 0.4138 0.3880 0.3791; 0.3291 0.3957 0.6250; 0.4172 0.3913 0.8715; 0.4085 0.6436 0.1391; 0.3588 0.6405 0.3971; 0.3940 0.6388 0.6466; 0.3629 0.6316 0.8932; 0.3246 0.9013 0.1222; 0.4199 0.8952 0.3722; 0.3284 0.8948 0.6235; 0.4109 0.8857 0.8805; 0.6420 0.1081 0.1521; 0.6116 0.1081 0.4033; 0.6432 0.1152 0.6520; 0.6063 0.1136 0.9031; 0.5787 0.3519 0.1248; 0.6672 0.3483 0.3664; 0.5802 0.3550 0.6195; 0.6639 0.3566 0.8734; 0.6531 0.6156 0.1448; 0.6093 0.6060 0.3950; 0.6433 0.6149 0.6464; 0.6113 0.6142 0.8963; 0.5932 0.8613 0.1282; 0.6691 0.8505 0.3730; 0.5851 0.8592 0.6277; 0.6620 0.8576 0.8791; 0.8876 0.1360 0.1520; 0.8579 0.1334 0.4003; 0.8942 0.1381 0.6480; 0.8542 0.1389 0.8949; 0.8276 0.3914 0.1176; 0.9126 0.3906 0.3754; 0.8265 0.3964 0.6211; 0.9158 0.3949 0.8661; 0.9040 0.6206 0.1557; 0.8555 0.6343 0.4016; 0.8954 0.6364 0.6535; 0.8586 0.6332 0.9030; 0.8677 0.8741 0.1385; 0.9148 0.8918 0.3842; 0.8304 0.8974 0.6250; 0.9079 0.8871 0.8762"}}, "run_times": ["tighter r²SCAN+rVV10 relaxations of the phases in our DFT code, 5 runs (95 atoms): 43 to 117 s each on 8 vCPUs (AMD EPYC 9755, Intel Xeon).", "one route's r²SCAN+rVV10 relaxations and elastic bands in our DFT code, with starts and steps from PET-MAD, 3 runs (95 atoms): 675 to 1,270 s each on 8 vCPUs (AMD EPYC 9755).", "a search for paths with PET-MAD, and its r²SCAN+rVV10 saddles in our DFT code, 2 runs (95 atoms): 874 to 1,927 s each on 16 vCPUs (Intel Xeon 6975P-C, Intel Xeon Platinum 8488C).", "r²SCAN+rVV10 single points in our DFT code, with a search for lower electronic states and Bader charges (95 atoms): 1,481 s on 8 vCPUs (AMD EPYC 9755).", "the phases, bands and saddle relaxed again in r²SCAN, in our DFT code, with steps from PET-MAD (95 atoms): 1,671 s on 8 vCPUs (AMD EPYC 9755).", "tighter r²SCAN relaxations of the phases in our DFT code (95 atoms): 275 s on 8 vCPUs (AMD EPYC 9755).", "r²SCAN single points in our DFT code, with a search for lower electronic states (95 atoms): 670 s on 8 vCPUs (AMD EPYC 9755).", "the phases, bands and saddle relaxed again in PBEsol, in our DFT code, with steps from PET-MAD (95 atoms): 1,336 s on 8 vCPUs (AMD EPYC 9755).", "tighter PBEsol relaxations of the phases in our DFT code (95 atoms): 140 s on 8 vCPUs (AMD EPYC 9755).", "PBEsol single points in our DFT code, with a search for lower electronic states (95 atoms): 206 s on 8 vCPUs (AMD EPYC 9755).", "the phases, bands and saddle relaxed again in LDA, in our DFT code, with steps from PET-MAD (95 atoms): 1,921 s on 8 vCPUs (AMD EPYC 9755).", "tighter LDA relaxations of the phases in our DFT code (95 atoms): 105 s on 8 vCPUs (AMD EPYC 9755).", "LDA single points in our DFT code, with a search for lower electronic states (95 atoms): 169 s on 8 vCPUs (AMD EPYC 9755).", "HSE06 single points in our DFT code, with a search for lower electronic states (95 atoms): 50 s on one H100.", "r²SCAN+rVV10 single points in our DFT code, with a search for lower electronic states and Berry phases (95 atoms): 1,807 s on 8 vCPUs (AMD EPYC 9755).", "r²SCAN single points in our DFT code, with a search for lower electronic states and Berry phases (95 atoms): 2,039 s on 8 vCPUs (AMD EPYC 9755).", "PBEsol single points in our DFT code, with a search for lower electronic states and Berry phases (95 atoms): 445 s on 8 vCPUs (AMD EPYC 9755).", "LDA single points in our DFT code, with a search for lower electronic states and Berry phases (95 atoms): 434 s on 8 vCPUs (AMD EPYC 9755)."]}